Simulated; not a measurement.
{"fragment": "Si2Cl6", "formula": "Si2Cl6", "covered_by": "CO*, 10 in the cell, or 8.1 a nm²", "face": "tetragonal MoSi₂(112)", "about": "Part of a network of reactions for the thermal atomic layer deposition of MoSi2 on itself. The slab was cut from the crystal at rev-vdW-DF2's lattice (a = 3.215, c = 7.867 Å), and is 8.3 Å thick, with its lowest 57% of atoms held and Si outermost. In rev-vdW-DF2 it had the lowest surface energy of 19 endings of 9 low-index faces that aren't polar, each in its smallest cell, at chemical potentials midway between those of the film's equilibria with its two neighbouring solids. In rev-vdW-DF2's tests of this slab with Cl, CO and an adatom, a finer k-mesh than the energies' moved an energy of adsorption by up to 0.02 eV (1.8%), a wider cell (where the site was the same) by 0.03 eV (2.3%), and more held layers by 0.09 eV (7.4%), where the percentages are of those energies' mean size. Its outer atoms shift off their symmetric places, in patterns that lie within 0.02 eV a cell of one another. The film is taken to be this form of the crystal, though it may grow in another, or be amorphous.", "method": "Plane-wave PAW DFT in our DFT code. rev-vdW-DF2 made the structures and vibrations, from starts that learned potentials proposed, and r²SCAN+rVV10, optB88-vdW and RPBE are single points on those structures. optB88-vdW is close kin to rev-vdW-DF2, so their agreement shows little. RPBE has no dispersion, so it binds large fragments too weakly, to the slab and to each other. A star marks what is adsorbed. Energies are electronic, with no zero-point energy unless they say so. PET-MAD ran with D3 dispersion. The slab is Mo24Si60, with its lowest 48 atoms held, in a cell of 1.24 nm² by 30 Å, with a dipole correction. Its k-mesh is 2×2 shifted for structures and 3×3 for energies, which are extrapolated from a Gaussian smearing of 0.2 eV. Each energy had a search for lower electronic states. rev-vdW-DF2's also tested for a magnet, and the other methods have spin only where it found one. In a bond or a structure the slab's atoms are marked (s) and the layer's (l), and z is from the slab's highest atom under the layer alone. Atoms count as bonded within 1.22 times the sum of their covalent radii plus 0.1 Å, and hollows of different stacking aren't told apart. Wavenumbers are with the slab held still, so by the reduced mass the stretch of a bond to one of its atoms is too low, by up to about half where that atom is much the lighter. The layer is held still too, so the stretch of a heavy atom's bond to one of its light atoms can be several times too low. The layer's copies are spectators, and whatever the equation names is added to them. Every structure has that same count, which stay whole on the slab but are arranged anew, and its energy is taken against the layer alone, as its own search arranged it, which needn't be the lowest way. What is added can squeeze the spectators into the rest of a small cell, which can cost more than on a wide face at this coverage. Only a metal atom that is added, bare or in a complex, may bond to spectators, and not if one of its ligands is their like. Any other bond to one counts as another species, and so as another step. Whether such a layer would form, or last at a process's temperature, isn't tested here.", "the_layer_alone_in_rev-vdW-DF2": {"copies_by_their_bonds": {"C to 1 Si": 3, "C to 1 Mo": 3, "C to 2 Si": 2, "C to 2 Si; O to 1 Si": 1, "C to 1 Mo and 1 Si": 1}, "it_rebuilds_the_face": "It moves atoms of the slab by up to about 1.6 Å."}, "known_errors": ["Against 9 binding energies of H, O and small molecules on Ru, Rh and Ir, derived from measurements, the mean absolute error was 0.33 eV (29% of the mean size) in rev-vdW-DF2, 0.49 (43%) in r²SCAN+rVV10, 0.33 (29%) in optB88-vdW and 0.29 (25%) in RPBE. In rev-vdW-DF2, all of them were too strong. RPBE's error is mostly that of NH₃ and two alkanes, which it binds too weakly or not at all. In rev-vdW-DF2, 7 differences between them of over 0.2 eV (0.61 on average) were 25% off, and 100% had the right sign. So rev-vdW-DF2 missed our pass mark (0.2 eV and 25%, with differences under 50% off and 85% right in sign). Trends between faces are barely tested. No measured case had a halogen, a precursor or a large ligand, or was on Mo or a compound.", "That check is of clean faces. Among spectators only two values were checked, water's binding among O on Ru and CO's barrier to burning among O on Rh (with 0.44 of a layer, against the measured 0.5), and the mean absolute error was 0.18 eV (20% of the mean size) in rev-vdW-DF2, 0.33 (37%) in r²SCAN+rVV10, 0.18 (21%) in optB88-vdW and 0.27 (30%) in RPBE. These are too few for a pass.", "A lower arrangement may exist. A fragment that is no step's reactant has seldom had such a start.", "Of 161 random states and tops on covered faces, a search twice as long from another seed found one lower by over 0.1 eV for 29 (18%), by 1.12 eV at most, and only a higher one for 25. It found one for 1 of the 2 that had none.", "In 14 random cases with no spin in the narrower cells, VASP's r²SCAN+rVV10 gave the saddles' heights over their two ends within 0.008 eV of this program's on average (1.0% of their mean size), and 0.04 eV at worst."], "search": "The learned potential PET-MAD relaxed 112 starts, and then 96 changes to the lowest. The starts brought the free molecule down onto the layer or into a hole in it, or took its poses from the clean face, so a lower form may lie behind a barrier. Some were set aside, as one of the slab's atoms left its site (13 starts); a spectator rose out of contact with the slab (13 starts); two spectators came within bonding distance (5 starts). Another learned potential relaxed the lowest again. DFT relaxed 4 of the proposed structures.", "reaction": "Si2Cl6(g) → Si2Cl6*", "its_energy_eV": {"covered": {"rev-vdW-DF2": -0.52, "r²SCAN+rVV10": -0.56, "optB88-vdW": -0.74, "RPBE": 0.35, "range": "1.09 eV, 201% of their mean size (0.22 eV without RPBE)", "signs": "differ, but only by RPBE's"}, "clean": {"rev-vdW-DF2": -0.58, "r²SCAN+rVV10": -0.6, "optB88-vdW": -0.73, "RPBE": 0.38}}, "rise_from_the_clean_face_eV": {"rev-vdW-DF2": 0.06, "r²SCAN+rVV10": 0.04, "optB88-vdW": 0.0, "RPBE": -0.03, "range": "0.09 eV, of values near zero (0.06 eV without RPBE)", "signs": "too near zero to tell"}, "in_rev-vdW-DF2": {"bonded": "it lies clear of the slab", "bonded_on_the_clean_face": "no bond to the slab", "bonds_to_the_slab_Å": "none, and the nearest contact is 3.85 Å", "own_bonds_Å": {"Cl1–Si2": 2.05, "Si2–Cl3": 2.04, "Si2–Cl4": 2.04, "Si2–Si5": 2.34, "Si5–Cl6": 2.04, "Si5–Cl7": 2.05, "Si5–Cl8": 2.07}, "bader_charge_e": 0.01, "bader_charges_e": {"Cl1": -0.72, "Si2": 2.19, "Cl3": -0.7, "Cl4": -0.71, "Si5": 2.11, "Cl6": -0.71, "Cl7": -0.71, "Cl8": -0.73}, "work_function_eV": {"the_layer_alone": 5.43, "with_it": 5.27}, "wavenumbers_cm-1": "8 13 20 22 32 35 54 61 70 117 119 123 163 167 196 199 227 330 431 547 566 576 584 594", "to_the_nearest_spectators_Å": ["Cl7–O(l) 3.39", "Cl3–O(l) 3.42", "Cl8–C(l) 3.45"], "structure_Å": "Cl1 0.00 0.00 6.16; Si2 1.85 -0.51 5.45; Cl3 2.58 0.98 4.27; Cl4 3.13 -0.85 7.01; Si5 1.66 -2.49 4.21; Cl6 1.21 -4.07 5.44; Cl7 3.43 -2.87 3.26; Cl8 0.11 -2.28 2.86; O(l) 1.65 -4.91 1.22; O(l) 4.74 2.68 2.23; C(l) 2.26 -1.05 0.45"}, "doubts": ["Some of these results are doubtful; see the notes after them."], "notes_on_the_results": {"doubts": ["Si2Cl6*, with the layer, moves an atom of the slab by about 1.67 Å, so it doesn't simply lie on the face as that was cut.", "In rev-vdW-DF2 3 of 4 starts of Si2Cl6* didn't stay as they were. The lowest of those moved an atom of the surface by 2.3 Å, 1.51 eV below the given state, which may be short-lived."]}, "run_times": ["a search for a fragment's layers with the learned potential PET-MAD (128 atoms): 5,764 s on 16 vCPUs (AMD EPYC).", "anneals by molecular dynamics, and relaxations with a learned potential, and not DFT (104 atoms): 109 s on one shared H100.", "relaxations with a learned potential, and not DFT, 2 runs (104 to 112 atoms): 1 to 2 s each on one shared H100.", "rev-vdW-DF2 relaxation of a slab in our DFT code, 9 runs (104 to 112 atoms): 157 to 737 s each on 16 vCPUs (AMD EPYC, Intel Xeon).", "rev-vdW-DF2 single point on a slab in our DFT code, with a search for lower electronic states, 6 runs (104 to 112 atoms): 30 to 1,067 s each on 16 vCPUs (AMD EPYC, Intel Xeon).", "a search for a fragment's poses with the learned potential PET-MAD (92 atoms): 610 s on 16 vCPUs (AMD EPYC).", "a search for a fragment's poses among spectators with the learned potential PET-MAD (112 atoms): 1,003 s on 16 vCPUs (Intel Xeon).", "r²SCAN+rVV10 single point on a slab in our DFT code, with a search for lower electronic states, 3 runs (104 to 112 atoms): 134 to 214 s each on 16 vCPUs (AMD EPYC).", "optB88-vdW single point on a slab in our DFT code, with a search for lower electronic states, 3 runs (104 to 112 atoms): 48 to 203 s each on 16 vCPUs (AMD EPYC, Intel Xeon).", "RPBE single point on a slab in our DFT code, with a search for lower electronic states, 3 runs (104 to 112 atoms): 42 to 124 s each on 16 vCPUs (AMD EPYC, Intel Xeon).", "rev-vdW-DF2 force constants of an adsorbate by finite differences in our DFT code, 2 runs (112 atoms): 860 to 998 s each on 16 vCPUs (Intel Xeon)."]}